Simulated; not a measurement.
{"formula": "TlNbB2O6", "space_group": "Pna2_1", "property": "effective masses", "method": {"name": "r²SCAN without spin–orbit coupling or phonons, as the bare bands' conductivity masses, averaged over each edge's carriers at 300 K", "program": "The DFT code and BoltzTraP2 26.3.1", "known_error": "In our tests against HSE06 with spin–orbit coupling, r²SCAN's mean masses were 8% off for the electrons of 12 semiconductors and 13% off for the holes of nine, which were mostly too light."}, "notes": ["A carrier's mass is the harmonic mean over directions.", "The distance to the next band is the least at one k-point, among the states within 0.1 eV of the edge.", "Spin–orbit coupling on its heavy atoms can change the masses markedly.", "Coordinates of k are in the reciprocal axes of the conventional cell.", "The remaining notes are on the crystal's structure and ground state.", "In a wide-gap oxide of Ti, V, Nb, Ta, Mo or W, the gap in r²SCAN is typically 0 to 15% below the measured edge of absorption, by our tests.", "With spin–orbit coupling a gap in r²SCAN is usually too narrow, so it needn't be nearer the real one than the gap without."], "caution": "The crystal's structure or ground state is in some doubt; see the notes after the results.", "values": {"electron_mass_mₑ": 1.2, "electron_masses_by_direction_mₑ": {"along a": 0.92, "along b": 1.2, "along c": 1.5}, "electron_density_of_states_mass_mₑ": 1.2, "effective_density_of_conduction_states_at_300_K_per_cm3": 3.2e+19, "conduction_bottom_at": "Γ", "distance_to_the_next_conduction_band_eV": 0.02, "hole_mass_mₑ": 2.3, "hole_masses_by_direction_mₑ": {"along b": 1.4, "along c": 2.9, "along a": 4.6}, "hole_density_of_states_mass_mₑ": 4.0, "effective_density_of_valence_states_at_300_K_per_cm3": 2e+20, "valence_top_at": "zone-boundary point k = (0, 0.5, 0.5)", "distance_to_the_next_valence_band_eV": 0.0}, "structure": {"cell": {"a": 7.796, "b": 7.427, "c": 9.462}, "sites": [["Tl", "4a", -0.0071, 0.236, 0], ["Nb", "4a", 0.1622, 0.2613, 0.3869], ["B", "4a", 0.2128, 0.9212, 0.1742], ["B", "4a", 0.2361, 0.0925, 0.6769], ["O", "4a", 0.0633, 0.692, 0.8874], ["O", "4a", 0.1479, 0.0607, 0.2508], ["O", "4a", 0.1551, 0.0896, 0.5504], ["O", "4a", 0.2149, 0.7534, 0.2411], ["O", "4a", 0.2278, 0.4374, 0.2447], ["O", "4a", 0.2321, 0.4423, 0.5394]], "relaxed_in": "r²SCAN", "starting_structure": "a measured one from the Crystallography Open Database"}, "ground_state": {"method": "r²SCAN", "program": "dft", "energy_above_hull_meV_per_atom": 0, "magnetic_order": "none"}, "notes_on_the_results": {"notes": ["Two bands meet at the valence top, to within 5 meV.", "The remaining notes are on the crystal's structure and ground state.", "The ground state's band edges weren't searched for again with spin–orbit coupling, so its gap with that may be too wide."]}, "run_times": {"this_property": ["r²SCAN single point with band energies, 5 runs (40 atoms, 3×3×3 k-mesh): from 19 s (bands at 26 k-points) to 1.9 min (bands at 320 k-points) on 16 vCPUs (AMD EPYC), summing to 6.9 min.", "BoltzTraP2, band interpolation and Boltzmann transport (40 atoms, 14 bands, 392 irreducible k-points): 4 s on 4 vCPUs (Intel Xeon).", "Together these used 1.8 vCPU-hours."]}}